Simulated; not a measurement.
{"series": "Ions by the loss of Br from RuOₙBr, in the gas", "what_changes": "the number of O ligands, n", "about": "These values are gathered from the members' own records, and the series may have further members that aren't given here. A pair of members is compared in the methods that have both. The methods disagree on it if two put it in opposite orders, each by more than any stated margin, and it's otherwise too close to tell if one is within that margin. Signs are counted likewise. A percentage is null where the mean size is within the margin. Agreement between methods doesn't show that they're right.", "quantities": [{"quantity": "the threshold at 0 K of dissociative attachment, with the electron on what is lost, in eV", "methods_and_checks": ["A threshold is the least energy that an electron has to bring for the parts at rest, with no barrier or resonance calculated, and a negative one means that the step gives out energy. Single points in PySCF, in a triple-zeta basis with diffuse functions (quadruple zeta for CCSD(T)), on ωB97X-D3(BJ) structures, with a shared spin–orbit shift and, unless the value is vertical, zero-point energy. A member may never have been made. Each ion has the lowest form that any start reached. Other isomers weren't searched for, and may lie lower. Thresholds of attachment aren't checked against measurements."], "members": [{"member": "e⁻ + RuBr → Ru + Br⁻", "note": "The spin–orbit shift, which is only rough for a transition metal's ions, is 0.17 eV for this value. One determinant may give only part of the spin–orbit lowering of the free Ru, so thresholds that produce it may be too high.", "ωB97M-V": 0.16, "PBE0-D3(BJ)": -0.02, "r²SCAN-D4": -0.02, "B2GP-PLYP-D3(BJ)": 0.0, "CCSD(T)": -0.08}, {"member": "e⁻ + RuOBr → RuO + Br⁻", "note": "The methods disagree on the spin of RuOBr: the doublet is lower in ωB97M-V, by up to 0.02 eV. The relaxed RuOBr is taken as the quartet in every method.", "ωB97M-V": -0.18, "PBE0-D3(BJ)": -0.16, "r²SCAN-D4": -0.11, "B2GP-PLYP-D3(BJ)": -0.13, "CCSD(T)": -0.17}, {"member": "e⁻ + RuO2Br → RuO2 + Br⁻", "ωB97M-V": -0.78, "PBE0-D3(BJ)": -0.39, "r²SCAN-D4": 0.08, "B2GP-PLYP-D3(BJ)": -0.25, "CCSD(T)": -0.45}], "agreement": {"margin": 0.05, "all methods": {"on_each_member's_sign": {"agree": 1, "disagree": 2}, "on_each_pair's_order": {"agree": 1, "disagree": 2}}, "PBE0-D3(BJ) against ωB97M-V": {"on_each_member's_sign": {"agree": 2, "disagree": 0, "too_close_to_tell": 1}, "on_each_pair's_order": {"agree": 3, "disagree": 0}, "mean_difference": 0.0767, "mean_absolute_difference_as_percent_of_the_mean_size": 52.7, "mean_absolute_difference_in_changes_between_members_as_percent_of_their_mean_size": 60.6}, "r²SCAN-D4 against ωB97M-V": {"on_each_member's_sign": {"agree": 1, "disagree": 1, "too_close_to_tell": 1}, "on_each_pair's_order": {"agree": 1, "disagree": 2}, "mean_difference": 0.25, "mean_absolute_difference_as_percent_of_the_mean_size": 99.1, "mean_absolute_difference_in_changes_between_members_as_percent_of_their_mean_size": 110.6}, "B2GP-PLYP-D3(BJ) against ωB97M-V": {"on_each_member's_sign": {"agree": 2, "disagree": 0, "too_close_to_tell": 1}, "on_each_pair's_order": {"agree": 3, "disagree": 0}, "mean_difference": 0.14, "mean_absolute_difference_as_percent_of_the_mean_size": 66.1, "mean_absolute_difference_in_changes_between_members_as_percent_of_their_mean_size": 73.4}, "CCSD(T) against ωB97M-V": {"on_each_member's_sign": {"agree": 2, "disagree": 1}, "on_each_pair's_order": {"agree": 3, "disagree": 0}, "mean_difference": 0.0333, "mean_absolute_difference_as_percent_of_the_mean_size": 51.8, "mean_absolute_difference_in_changes_between_members_as_percent_of_their_mean_size": 60.6}}}, {"quantity": "the threshold at 0 K of dissociative ionisation, in eV", "methods_and_checks": ["A threshold is the least energy that an electron has to bring for the parts at rest, with no barrier or resonance calculated, and a negative one means that the step gives out energy. Single points in PySCF, in a triple-zeta basis with diffuse functions (quadruple zeta for CCSD(T)), on ωB97X-D3(BJ) structures, with a shared spin–orbit shift and, unless the value is vertical, zero-point energy. A member may never have been made. Each ion has the lowest form that any start reached. Other isomers weren't searched for, and may lie lower. The check that follows covers only the members that are marked as within it. On 16 measured thresholds of dissociative ionisation (of halomethanes, three hydrides and three carbonyls), ωB97M-V is off by a mean of 0.25 eV (2.1%), which passes the limit of 3% that was set beforehand, as do its trends."], "members": [{"member": "e⁻ + RuBr → Ru⁺ + Br + 2 e⁻", "note": "The spin–orbit shift, which is only rough for a transition metal's ions, is 0.13 eV for this value. One determinant may give only part of the spin–orbit lowering of the free Ru⁺, so thresholds that produce it may be too high.", "ωB97M-V": 10.27, "PBE0-D3(BJ)": 10.56, "r²SCAN-D4": 10.82, "B2GP-PLYP-D3(BJ)": 10.39, "CCSD(T)": 10.39}, {"member": "e⁻ + RuOBr → RuO⁺ + Br + 2 e⁻", "note": "The methods disagree on the spin of RuOBr: the doublet is lower in ωB97M-V, by up to 0.02 eV. The relaxed RuOBr is taken as the quartet in every method. The methods disagree on the spin of RuO⁺: the quartet is lower in PBE0-D3(BJ) and r²SCAN-D4, by up to 0.39 eV. The relaxed RuO⁺ is taken as the doublet in every method. Its own record has more doubts.", "ωB97M-V": 11.38, "PBE0-D3(BJ)": 11.91, "r²SCAN-D4": 12.36, "B2GP-PLYP-D3(BJ)": 11.54, "CCSD(T)": 11.62}, {"member": "e⁻ + RuO2Br → RuO2⁺ + Br + 2 e⁻", "ωB97M-V": 12.52, "PBE0-D3(BJ)": 12.77, "r²SCAN-D4": 12.96, "B2GP-PLYP-D3(BJ)": 13.07, "CCSD(T)": 12.65}], "agreement": {"margin": 0.05, "all methods": {"on_each_member's_sign": {"agree": 3, "disagree": 0}, "on_each_pair's_order": {"agree": 3, "disagree": 0}}, "PBE0-D3(BJ) against ωB97M-V": {"on_each_member's_sign": {"agree": 3, "disagree": 0}, "on_each_pair's_order": {"agree": 3, "disagree": 0}, "mean_difference": 0.357, "mean_absolute_difference_as_percent_of_the_mean_size": 3.1, "mean_absolute_difference_in_changes_between_members_as_percent_of_their_mean_size": 12.4}, "r²SCAN-D4 against ωB97M-V": {"on_each_member's_sign": {"agree": 3, "disagree": 0}, "on_each_pair's_order": {"agree": 3, "disagree": 0}, "mean_difference": 0.657, "mean_absolute_difference_as_percent_of_the_mean_size": 5.8, "mean_absolute_difference_in_changes_between_members_as_percent_of_their_mean_size": 24.0}, "B2GP-PLYP-D3(BJ) against ωB97M-V": {"on_each_member's_sign": {"agree": 3, "disagree": 0}, "on_each_pair's_order": {"agree": 3, "disagree": 0}, "mean_difference": 0.277, "mean_absolute_difference_as_percent_of_the_mean_size": 2.4, "mean_absolute_difference_in_changes_between_members_as_percent_of_their_mean_size": 19.1}, "CCSD(T) against ωB97M-V": {"on_each_member's_sign": {"agree": 3, "disagree": 0}, "on_each_pair's_order": {"agree": 3, "disagree": 0}, "mean_difference": 0.163, "mean_absolute_difference_as_percent_of_the_mean_size": 1.4, "mean_absolute_difference_in_changes_between_members_as_percent_of_their_mean_size": 5.3}}}, {"quantity": "the threshold at 0 K of dissociative attachment, with the electron on what remains, in eV", "methods_and_checks": ["A threshold is the least energy that an electron has to bring for the parts at rest, with no barrier or resonance calculated, and a negative one means that the step gives out energy. Single points in PySCF, in a triple-zeta basis with diffuse functions (quadruple zeta for CCSD(T)), on ωB97X-D3(BJ) structures, with a shared spin–orbit shift and, unless the value is vertical, zero-point energy. A member may never have been made. Each ion has the lowest form that any start reached. Other isomers weren't searched for, and may lie lower. Thresholds of attachment aren't checked against measurements."], "members": [{"member": "e⁻ + RuBr → Ru⁻ + Br", "note": "One determinant may give only part of the spin–orbit lowering of the free Ru⁻, so thresholds that produce it may be too high.", "ωB97M-V": 2.45, "PBE0-D3(BJ)": 2.47, "r²SCAN-D4": 2.47, "B2GP-PLYP-D3(BJ)": 2.38, "CCSD(T)": 2.15}, {"member": "e⁻ + RuOBr → RuO⁻ + Br", "note": "The methods disagree on the spin of RuOBr: the doublet is lower in ωB97M-V, by up to 0.02 eV. The relaxed RuOBr is taken as the quartet in every method. In the reference determinant of B2GP-PLYP-D3(BJ), RuO⁻ is a mixture of spins (⟨S²⟩ is 4.10, against 3.75 for a pure quartet), which makes B2GP-PLYP-D3(BJ) less sure.", "ωB97M-V": 1.74, "PBE0-D3(BJ)": 1.92, "r²SCAN-D4": 1.95, "B2GP-PLYP-D3(BJ)": 1.93, "CCSD(T)": 1.64}, {"member": "e⁻ + RuO2Br → RuO2⁻ + Br", "note": "ωB97M-V is 0.36 eV from CCSD(T) for this value, so the main value is unsure.", "ωB97M-V": 0.19, "PBE0-D3(BJ)": 0.59, "r²SCAN-D4": 1.03, "B2GP-PLYP-D3(BJ)": 0.86, "CCSD(T)": 0.54}], "agreement": {"margin": 0.05, "all methods": {"on_each_member's_sign": {"agree": 3, "disagree": 0}, "on_each_pair's_order": {"agree": 3, "disagree": 0}}, "PBE0-D3(BJ) against ωB97M-V": {"on_each_member's_sign": {"agree": 3, "disagree": 0}, "on_each_pair's_order": {"agree": 3, "disagree": 0}, "mean_difference": 0.2, "mean_absolute_difference_as_percent_of_the_mean_size": 13.7, "mean_absolute_difference_in_changes_between_members_as_percent_of_their_mean_size": 16.8}, "r²SCAN-D4 against ωB97M-V": {"on_each_member's_sign": {"agree": 3, "disagree": 0}, "on_each_pair's_order": {"agree": 3, "disagree": 0}, "mean_difference": 0.357, "mean_absolute_difference_as_percent_of_the_mean_size": 24.4, "mean_absolute_difference_in_changes_between_members_as_percent_of_their_mean_size": 36.3}, "B2GP-PLYP-D3(BJ) against ωB97M-V": {"on_each_member's_sign": {"agree": 3, "disagree": 0}, "on_each_pair's_order": {"agree": 3, "disagree": 0}, "mean_difference": 0.263, "mean_absolute_difference_as_percent_of_the_mean_size": 21.2, "mean_absolute_difference_in_changes_between_members_as_percent_of_their_mean_size": 32.7}, "CCSD(T) against ωB97M-V": {"on_each_member's_sign": {"agree": 3, "disagree": 0}, "on_each_pair's_order": {"agree": 3, "disagree": 0}, "mean_difference": -0.0167, "mean_absolute_difference_as_percent_of_the_mean_size": 17.1, "mean_absolute_difference_in_changes_between_members_as_percent_of_their_mean_size": 28.8}}}]}